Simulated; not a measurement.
{"formula": "ZrOS", "space_group": "P2_13", "property": "electronic permittivity and Born charges", "method": {"name": "HSE06 perturbation theory, with the ions held, on the structure from r²SCAN", "program": "dft", "known_error": "In our tests of HSE06 on 19 crystals without moments, the electronic permittivity was typically 2% from the measured one, and at worst 35% too low."}, "notes": ["The indices and the reflectance, at normal incidence, hold well below the gap and above the vibrations, and the polarisability is by Clausius and Mossotti's relation.", "Tensors have x along a and y in the plane of a and b, and a Born tensor is that of the atom at its site's listed position, with a row for each direction of the field.", "The structure's stability wasn't tested in HSE06.", "The remaining notes are on the crystal's structure and ground state.", "The gap in r²SCAN is typically 20 to 30% too narrow, by our tests."], "structure": {"cell": {"a": 5.723}, "sites": [["Zr", "4a", 0.3213, 0.3213, 0.3213], ["O", "4a", 0.905, 0.905, 0.905], ["S", "4a", 0.5821, 0.5821, 0.5821]], "relaxed_in": "r²SCAN", "starting_structure": "a measured one from the Crystallography Open Database"}, "values": {"electronic_permittivity": 6.58, "refractive_index": 2.57, "principal_refractive_indices": [2.566, 2.566, 2.566], "birefringence": 0.0, "reflectance_below_the_gap": 0.193, "electronic_polarisability_Å3_per_formula_unit": 7.27, "electronic_permittivity_tensor": [[6.58, 0, 0], [0, 6.58, 0], [0, 0, 6.58]], "born_charges_e": [{"site": "Zr", "mean": 5.15, "tensor": [[5.15, -0.16, -0.35], [-0.35, 5.15, -0.16], [-0.16, -0.35, 5.15]]}, {"site": "O", "mean": -3.02, "tensor": [[-3.02, 0.72, 0.68], [0.68, -3.02, 0.72], [0.72, 0.68, -3.02]]}, {"site": "S", "mean": -2.13, "tensor": [[-2.13, 0.19, -0.02], [-0.02, -2.13, 0.19], [0.19, -0.02, -2.13]]}]}, "ground_state": {"method": "r²SCAN", "program": "dft", "energy_above_hull_meV_per_atom": 0, "magnetic_order": "none"}, "notes_on_the_results": {"notes": ["The remaining notes are on the crystal's structure and ground state.", "An estimate puts this formula's other structure higher. It rests on a stored DFT result in the DFT code's r²SCAN+rVV10, shifted by a fit to the scale of the DFT code's r²SCAN. Only the shift depends on a structure that a learned potential relaxed."]}, "run_times": {"this_property": ["HSE06 single point (12 atoms, 3×3×3 k-mesh): 10 s on 16 vCPUs (AMD EPYC).", "HSE06 DFPT permittivity and Born charges with their ground state (12 atoms, 3×3×3 k-mesh, 4×4×4 k-mesh for the field's response in a reduced basis, 3×3×3 k-mesh for the exact exchange in that response): 6.1 min on 16 vCPUs (AMD EPYC).", "Together these used 1.7 vCPU-hours."]}}